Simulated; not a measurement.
{"formula": "Co5PdPt2", "space_group": "I4/mmm", "property": "electric field gradients and quadrupole couplings", "method": {"name": "r²SCAN", "program": "our DFT code", "known_error": "In our tests on 74 crystals, none a known magnet or with a U, 83 quadrupole couplings lay typically 10% from the measured ones, but small ones can be far off, and in four salts with nearly degenerate d orbitals Fe's Mössbauer splittings were mostly 1.6 to 3 times too large."}, "notes": ["The gradients are for atoms at rest. Vzz is the tensor's principal value of largest size. A coupling is the size of eQVzz/h, for the isotope's tabulated quadrupole moment Q (Stone, IAEA, INDC(NDS)-0833, 2021). A site's number counts its element's sites in the structure's order. The gradients are calculated with harder PAW data than usual, which can change the gradients at elements other than Pt by about a tenth.", "Spin–orbit coupling is left out, which can move the gradients at and beside Pt. In our tests it moved some heavy elements' by next to nothing, and Bi's in Bi₂Se₃ by over half.", "The gradient at Pd and Pt is what is left of large parts that cancel. In our repeats of gradients over 0.3 × 10²¹ V/m² that passed our other checks, our DFT code's and VASP's sizes differed by over a quarter at 3 of 36 sites of Pd and 12 of 55 of Pt.", "The gradients are those of the magnetic state, whose order, uneven filling of the orbitals or slight distortion can give a site a gradient or an asymmetry that the structure's symmetry forbids. Where it makes a site's atoms differ, the largest is given. An NQR line leaves out the hyperfine field of that order, which would split it.", "The remaining notes are on the crystal's structure and ground state.", "r²SCAN puts the magnetic metals Cr, Fe and Co too low in energy beside many of their compounds, so one that has been made can seem unstable, most of all where that element is among its competing phases.", "r²SCAN can give a metal moments that are too large, or that the real one lacks, and can choose the wrong order."], "caution": "Some of these results are doubtful; see the notes after them.", "structure": {"cell": {"a": 5.258, "c": 7.349}, "sites": [["Co", "2a", 0, 0, 0], ["Co", "8f", 0.25, 0.25, 0.25], ["Pd", "2b", 0, 0, 0.5], ["Pt", "4c", 0, 0.5, 0]], "relaxed_in": "r²SCAN", "starting_structure": "a calculated one from the Alexandria database"}, "values": {"sites": {"Co1": {"Vzz_1e21_V_per_m2": 6.42, "asymmetry": 0.0, "isotope": "59Co", "quadrupole_coupling_size_MHz": 65.2, "highest_NQR_line_MHz": 14.0}, "Co2": {"Vzz_1e21_V_per_m2": -4.02, "asymmetry": 0.48, "isotope": "59Co", "quadrupole_coupling_size_MHz": 40.9, "highest_NQR_line_MHz": 8.55}, "Pd": {"Vzz_1e21_V_per_m2": 4.0, "asymmetry": 0.0, "isotope": "105Pd", "quadrupole_coupling_size_MHz": 63.8, "highest_NQR_line_MHz": 19.1}}}, "ground_state": {"method": "r²SCAN", "program": "our DFT code", "energy_above_hull_meV_per_atom": 72, "magnetic_order": "ferromagnetic"}, "notes_on_the_results": {"notes": ["By Löwdin's projections, Pt's d orbitals hold 9.07 electrons, and dxy + dx²−y² − (dxz + dyz)/2 − dz² is 0.00, with z along the axis of Vzz. These counts move charge from anions to cations, so they compare only between sites with like neighbours, and to about 0.03 electron. A positive imbalance makes Vzz more positive, but uneven p orbitals, which aren't counted, often outweigh it.", "At Co1, Co2 and Pd, a coarser mesh of k-points may change the gradient by up to a quarter, or by 0.04 × 10²¹ V/m² where it is small.", "The remaining notes are on the crystal's structure and ground state.", "The search of magnetic orders also led to another form, with space group I4mm and 12.76 Å³ per atom, which is 3 meV per atom lower."]}, "run_times": {"this_property": ["Our DFT code, r²SCAN single point with electric field gradients, 2 runs (8 atoms, spin-polarised, 800 eV cutoff): 72 s (12×12×12 k-mesh) and 2.1 min (16×16×16 k-mesh) on 16 vCPUs (AMD EPYC).", "Our DFT code, r²SCAN single point (8 atoms, 10×10×10 k-mesh, spin-polarised): 3.5 min on 4 vCPUs (Intel Xeon).", "Together these used 68 vCPU-minutes."]}}